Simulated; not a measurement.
{"material": "amorphous HfSiO₄ on 4H-SiC", "family": "amorphous insulators on GaN and silicon carbide", "design": {"channel": "4H-SiC", "host": "Hf", "guest": "Si", "share": 0.5, "nitrogen": 0}, "what": "one periodic stack of amorphous HfSiO₄ and 4H-SiC(0001), with two interfaces", "formula": "Hf17C120H24O80Si137", "method": "Quenched from the melt with the learned potential PET-MAD, and partly relaxed in r²SCAN with the channel's inner planes held. The barriers use this stack's line-up, HSE06 edges for the channel, and dielectric-dependent PBE0 edges for the vibrating glass. The channel is two mirrored halves, whose backs are capped with hydrogen and face each other across a gap.", "check_against_measurements": {"summary": "Barriers for holes were compared with 18 photoemission values from three groups, mostly of simple oxides on GaN. A change of insulator within one group's values was 0.63 eV off, against 1.03 eV for predicting no change, but among the metal oxides alone it was hardly better than predicting no change. Barriers for electrons failed the same check (1.6 eV off, no better than no change), and oxynitrides, the interface's own dipole and the other properties are unchecked.", "properties": {"barrier for holes": {"bar": "missed, with an error in a change of 0.63 eV, where 0.5 was allowed and predicting no change gives 1.03", "least_change_taken_as_resolved": "0.65 eV"}}, "failed": {"barrier for electrons": "an error in a change of 1.63 eV, against a bar of 0.50 and 1.60 for predicting no change"}}, "known_limit": "Against 12 measured cases on GaN and SiC, ten of this method's conduction edges were within about 0.8 eV, as often high as low. MgO's was about 3 eV too low, and that of an oxide of Al and Ti 1.5 eV too high. So a change in the barrier for electrons between insulators was no better than predicting none.", "caveats": ["By our own rule, a cell is partly crystallised if its cations' strongest Bragg peak is over half a perfect crystal's. Glassy ones have 0.15 to 0.4 of it, and some lie between.", "The hybrid's gaps of these glasses can miss those of real films by about 2 eV either way. Silica's is 9.9 eV against a measured 8.9 (Afanas'ev and Stesmans, 2000), and MgO's barriers on GaN are 2.3 eV for holes and 0.1 for electrons, against a measured 1.2 and 2.8 (Supardan and colleagues, 2019)."], "against_photoemission": "This very pair wasn't compared. In the check's Al₂Hf₂O₇ on 4H-SiC, the insulator's conduction edge over the channel's valence edge is 0.24 eV below one group's measured value, and the barrier for holes is 1.01 eV above one group's measured value. In the check's HfO₂ on 4H-SiC, the insulator's conduction edge over the channel's valence edge is 0.23 eV above one group's measured value, and the barrier for holes is 0.57 eV above one group's measured value. In the check's SiO₂ on 4H-SiC, the insulator's conduction edge over the channel's valence edge is 0.13 eV above one group's measured value, and the barrier for holes is 0.88 eV above one group's measured value. This design may miss by another amount.", "quench_ps": 13.8, "partly_crystallised": false, "strongest_bragg_peak_of_the_cations": 0.293, "barriers_ev": {"electrons": 0.691, "holes": 3.732}, "r2scan_gap_at_one_k_point_ev": 1.804, "largest_force_left_ev_angstrom": 0.095, "structure_from_learned_potential": {"lattice_angstrom": [[9.228, 5.328, 0.0], [-9.228, 5.328, 0.0], [0.0, 0.0, 45.46]], "sites_fractional": [["Si", 0.9955, 0.5049, 0.604], ["Si", 0.1668, 0.8434, 0.6033], ["Si", 0.9959, 0.0016, 0.6029], ["Si", 0.1705, 0.3338, 0.6037], ["Si", 0.3276, 0.6673, 0.6047], ["Si", 0.332, 0.1707, 0.602], ["Si", 0.494, 0.5004, 0.6027], ["Si", 0.6634, 0.8314, 0.6029], ["Si", 0.4968, 0.9996, 0.6007], ["Si", 0.6613, 0.3349, 0.5999], ["Si", 0.8308, 0.6669, 0.6021], ["Si", 0.8243, 0.165, 0.6048], ["C", 0.1637, 0.6714, 0.5904], ["C", 0.3319, 0.0045, 0.5881], ["C", 0.1638, 0.166, 0.5886], ["C", 0.3303, 0.5038, 0.5889], ["C", 0.4964, 0.8308, 0.5892], ["C", 0.4955, 0.3358, 0.5877], ["C", 0.6638, 0.6653, 0.5892], ["C", 0.829, 0.0015, 0.5897], ["C", 0.6643, 0.1682, 0.5882], ["C", 0.8311, 0.5012, 0.5881], ["C", 0.997, 0.8347, 0.589], ["C", 0.998, 0.3346, 0.5924], ["Si", 0.1663, 0.6675, 0.5482], ["Si", 0.3327, 0.0009, 0.5471], ["Si", 0.1662, 0.1664, 0.5474], ["Si", 0.3328, 0.501, 0.5477], ["Si", 0.499, 0.8319, 0.5477], ["Si", 0.4988, 0.3337, 0.5468], ["Si", 0.666, 0.6661, 0.5476], ["Si", 0.8325, 0.0006, 0.5479], ["Si", 0.6667, 0.1667, 0.5471], ["Si", 0.8335, 0.5006, 0.547], ["Si", 0.9997, 0.8336, 0.5475], ["Si", 0.9996, 0.3334, 0.5488], ["C", 0.1667, 0.5, 0.5337], ["C", 0.3333, 0.8333, 0.5337], ["C", 0.1667, 1.0, 0.5337], ["C", 0.3333, 0.3333, 0.5337], ["C", 0.5, 0.6667, 0.5337], ["C", 0.5, 0.1667, 0.5337], ["C", 0.6667, 0.5, 0.5337], ["C", 0.8333, 0.8333, 0.5337], ["C", 0.6667, 1.0, 0.5337], ["C", 0.8333, 0.3333, 0.5337], ["C", 0.0, 0.6667, 0.5337], ["C", 0.0, 0.1667, 0.5337], ["Si", 0.1667, 0.5, 0.492], ["Si", 0.3333, 0.8333, 0.492], ["Si", 0.1667, 1.0, 0.492], ["Si", 0.3333, 0.3333, 0.492], ["Si", 0.5, 0.6667, 0.492], ["Si", 0.5, 0.1667, 0.492], ["Si", 0.6667, 0.5, 0.492], ["Si", 0.8333, 0.8333, 0.492], ["Si", 0.6667, 1.0, 0.492], ["Si", 0.8333, 0.3333, 0.492], ["Si", 0.0, 0.6667, 0.492], ["Si", 0.0, 0.1667, 0.492], ["C", 0.1667, 0.6667, 0.4782], ["C", 0.3333, 0.0, 0.4782], ["C", 0.1667, 0.1667, 0.4782], ["C", 0.3333, 0.5, 0.4782], ["C", 0.5, 0.8333, 0.4782], ["C", 0.5, 0.3333, 0.4782], ["C", 0.6667, 0.6667, 0.4782], ["C", 0.8333, 0.0, 0.4782], ["C", 0.6667, 0.1667, 0.4782], ["C", 0.8333, 0.5, 0.4782], ["C", 0.0, 0.8333, 0.4782], ["C", 0.0, 0.3333, 0.4782], ["Si", 0.1667, 0.6667, 0.4366], ["Si", 0.3333, 0.0, 0.4366], ["Si", 0.1667, 0.1667, 0.4366], ["Si", 0.3333, 0.5, 0.4366], ["Si", 0.5, 0.8333, 0.4366], ["Si", 0.5, 0.3333, 0.4366], ["Si", 0.6667, 0.6667, 0.4366], ["Si", 0.8333, 0.0, 0.4366], ["Si", 0.6667, 0.1667, 0.4366], ["Si", 0.8333, 0.5, 0.4366], ["Si", 0.0, 0.8333, 0.4366], ["Si", 0.0, 0.3333, 0.4366], ["C", 1.0, 0.5, 0.4229], ["C", 0.1667, 0.8333, 0.4229], ["C", 0.0, 0.0, 0.4229], ["C", 0.1667, 0.3333, 0.4229], ["C", 0.3333, 0.6667, 0.4229], ["C", 0.3333, 0.1667, 0.4229], ["C", 0.5, 0.5, 0.4229], ["C", 0.6667, 0.8333, 0.4229], ["C", 0.5, 1.0, 0.4229], ["C", 0.6667, 0.3333, 0.4229], ["C", 0.8333, 0.6667, 0.4229], ["C", 0.8333, 0.1667, 0.4229], ["Si", 1.0, 0.5, 0.3813], ["Si", 0.1667, 0.8333, 0.3813], ["Si", 0.0, 0.0, 0.3813], ["Si", 0.1667, 0.3333, 0.3813], ["Si", 0.3333, 0.6667, 0.3813], ["Si", 0.3333, 0.1667, 0.3813], ["Si", 0.5, 0.5, 0.3813], ["Si", 0.6667, 0.8333, 0.3813], ["Si", 0.5, 1.0, 0.3813], ["Si", 0.6667, 0.3333, 0.3813], ["Si", 0.8333, 0.6667, 0.3813], ["Si", 0.8333, 0.1667, 0.3813], ["C", 0.1667, 0.6667, 0.3674], ["C", 0.3333, 0.0, 0.3674], ["C", 0.1667, 0.1667, 0.3674], ["C", 0.3333, 0.5, 0.3674], ["C", 0.5, 0.8333, 0.3674], ["C", 0.5, 0.3333, 0.3674], ["C", 0.6667, 0.6667, 0.3674], ["C", 0.8333, 0.0, 0.3674], ["C", 0.6667, 0.1667, 0.3674], ["C", 0.8333, 0.5, 0.3674], ["C", 0.0, 0.8333, 0.3674], ["C", 0.0, 0.3333, 0.3674], ["H", 0.1667, 0.6667, 0.3439], ["H", 0.3333, 0.0, 0.3439], ["H", 0.1667, 0.1667, 0.3439], ["H", 0.3333, 0.5, 0.3439], ["H", 0.5, 0.8333, 0.3439], ["H", 0.5, 0.3333, 0.3439], ["H", 0.6667, 0.6667, 0.3439], ["H", 0.8333, 0.0, 0.3439], ["H", 0.6667, 0.1667, 0.3439], ["H", 0.8333, 0.5, 0.3439], ["H", 0.0, 0.8333, 0.3439], ["H", 0.0, 0.3333, 0.3439], ["Si", 0.0006, 0.5037, 0.9998], ["Si", 0.1647, 0.8337, 0.001], ["Si", 0.0085, 0.0113, 0.999], ["Si", 0.1669, 0.3411, 0.0023], ["Si", 0.3333, 0.6682, 0.9993], ["Si", 0.3342, 0.1688, 0.0011], ["Si", 0.498, 0.5014, 0.001], ["Si", 0.667, 0.8369, 0.0002], ["Si", 0.4969, 0.0016, 0.9999], ["Si", 0.6684, 0.3367, 0.9978], ["Si", 0.8301, 0.6742, 0.997], ["Si", 0.8366, 0.1694, 0.9998], ["C", 0.1671, 0.6676, 0.0142], ["C", 0.332, 0.0015, 0.0145], ["C", 0.1702, 0.1739, 0.0147], ["C", 0.3342, 0.5047, 0.015], ["C", 0.4993, 0.8358, 0.0134], ["C", 0.5026, 0.335, 0.0133], ["C", 0.6656, 0.6691, 0.0138], ["C", 0.8368, 0.0032, 0.0132], ["C", 0.6673, 0.1692, 0.0125], ["C", 0.8331, 0.5059, 0.0117], ["C", 0.9983, 0.8381, 0.0127], ["C", 0.9983, 0.337, 0.0149], ["Si", 0.1668, 0.6663, 0.0554], ["Si", 0.3331, 0.0001, 0.0556], ["Si", 0.167, 0.1675, 0.0557], ["Si", 0.3336, 0.5012, 0.0558], ["Si", 0.4995, 0.8335, 0.0551], ["Si", 0.5009, 0.3335, 0.0551], ["Si", 0.6669, 0.6672, 0.0551], ["Si", 0.8343, 0.0005, 0.055], ["Si", 0.6668, 0.1674, 0.0547], ["Si", 0.8331, 0.5013, 0.0543], ["Si", 0.9989, 0.8339, 0.0547], ["Si", 0.9994, 0.3341, 0.0557], ["C", 0.1667, 0.5, 0.0691], ["C", 0.3333, 0.8333, 0.0691], ["C", 0.1667, 1.0, 0.0691], ["C", 0.3333, 0.3333, 0.0691], ["C", 0.5, 0.6667, 0.0691], ["C", 0.5, 0.1667, 0.0691], ["C", 0.6667, 0.5, 0.0691], ["C", 0.8333, 0.8333, 0.0691], ["C", 0.6667, 1.0, 0.0691], ["C", 0.8333, 0.3333, 0.0691], ["C", 0.0, 0.6667, 0.0691], ["C", 0.0, 0.1667, 0.0691], ["Si", 0.1667, 0.5, 0.1108], ["Si", 0.3333, 0.8333, 0.1108], ["Si", 0.1667, 1.0, 0.1108], ["Si", 0.3333, 0.3333, 0.1108], ["Si", 0.5, 0.6667, 0.1108], ["Si", 0.5, 0.1667, 0.1108], ["Si", 0.6667, 0.5, 0.1108], ["Si", 0.8333, 0.8333, 0.1108], ["Si", 0.6667, 1.0, 0.1108], ["Si", 0.8333, 0.3333, 0.1108], ["Si", 0.0, 0.6667, 0.1108], ["Si", 0.0, 0.1667, 0.1108], ["C", 0.1667, 0.6667, 0.1246], ["C", 0.3333, 0.0, 0.1246], ["C", 0.1667, 0.1667, 0.1246], ["C", 0.3333, 0.5, 0.1246], ["C", 0.5, 0.8333, 0.1246], ["C", 0.5, 0.3333, 0.1246], ["C", 0.6667, 0.6667, 0.1246], ["C", 0.8333, 0.0, 0.1246], ["C", 0.6667, 0.1667, 0.1246], ["C", 0.8333, 0.5, 0.1246], ["C", 0.0, 0.8333, 0.1246], ["C", 0.0, 0.3333, 0.1246], ["Si", 0.1667, 0.6667, 0.1662], ["Si", 0.3333, 0.0, 0.1662], ["Si", 0.1667, 0.1667, 0.1662], ["Si", 0.3333, 0.5, 0.1662], ["Si", 0.5, 0.8333, 0.1662], ["Si", 0.5, 0.3333, 0.1662], ["Si", 0.6667, 0.6667, 0.1662], ["Si", 0.8333, 0.0, 0.1662], ["Si", 0.6667, 0.1667, 0.1662], ["Si", 0.8333, 0.5, 0.1662], ["Si", 0.0, 0.8333, 0.1662], ["Si", 0.0, 0.3333, 0.1662], ["C", 1.0, 0.5, 0.1799], ["C", 0.1667, 0.8333, 0.1799], ["C", 0.0, 0.0, 0.1799], ["C", 0.1667, 0.3333, 0.1799], ["C", 0.3333, 0.6667, 0.1799], ["C", 0.3333, 0.1667, 0.1799], ["C", 0.5, 0.5, 0.1799], ["C", 0.6667, 0.8333, 0.1799], ["C", 0.5, 1.0, 0.1799], ["C", 0.6667, 0.3333, 0.1799], ["C", 0.8333, 0.6667, 0.1799], ["C", 0.8333, 0.1667, 0.1799], ["Si", 1.0, 0.5, 0.2215], ["Si", 0.1667, 0.8333, 0.2215], ["Si", 0.0, 0.0, 0.2215], ["Si", 0.1667, 0.3333, 0.2215], ["Si", 0.3333, 0.6667, 0.2215], ["Si", 0.3333, 0.1667, 0.2215], ["Si", 0.5, 0.5, 0.2215], ["Si", 0.6667, 0.8333, 0.2215], ["Si", 0.5, 1.0, 0.2215], ["Si", 0.6667, 0.3333, 0.2215], ["Si", 0.8333, 0.6667, 0.2215], ["Si", 0.8333, 0.1667, 0.2215], ["C", 0.1667, 0.6667, 0.2354], ["C", 0.3333, 0.0, 0.2354], ["C", 0.1667, 0.1667, 0.2354], ["C", 0.3333, 0.5, 0.2354], ["C", 0.5, 0.8333, 0.2354], ["C", 0.5, 0.3333, 0.2354], ["C", 0.6667, 0.6667, 0.2354], ["C", 0.8333, 0.0, 0.2354], ["C", 0.6667, 0.1667, 0.2354], ["C", 0.8333, 0.5, 0.2354], ["C", 0.0, 0.8333, 0.2354], ["C", 0.0, 0.3333, 0.2354], ["H", 0.1667, 0.6667, 0.259], ["H", 0.3333, 0.0, 0.259], ["H", 0.1667, 0.1667, 0.259], ["H", 0.3333, 0.5, 0.259], ["H", 0.5, 0.8333, 0.259], ["H", 0.5, 0.3333, 0.259], ["H", 0.6667, 0.6667, 0.259], ["H", 0.8333, 0.0, 0.259], ["H", 0.6667, 0.1667, 0.259], ["H", 0.8333, 0.5, 0.259], ["H", 0.0, 0.8333, 0.259], ["H", 0.0, 0.3333, 0.259], ["O", 0.795, 0.1521, 0.6405], ["O", 0.8326, 0.0984, 0.8051], ["O", 0.5869, 0.3011, 0.7318], ["O", 0.3235, 0.8274, 0.6865], ["O", 0.0063, 0.5025, 0.9632], ["O", 0.912, 0.7078, 0.8237], ["Si", 0.6293, 0.3359, 0.6699], ["Hf", 0.7197, 0.7598, 0.9321], ["O", 0.0023, 0.7135, 0.6832], ["Si", 0.7373, 0.1376, 0.6742], ["O", 0.0903, 0.2952, 0.7302], ["O", 0.0434, 0.0455, 0.9632], ["Hf", 0.0036, 0.3363, 0.9375], ["O", 0.8228, 0.2518, 0.7534], ["O", 0.3257, 0.6578, 0.9629], ["O", 0.9601, 0.8345, 0.7483], ["O", 0.4093, 0.082, 0.8355], ["Hf", 0.7654, 0.0747, 0.898], ["O", 0.1918, 0.2471, 0.8555], ["Si", 0.1949, 0.1245, 0.943], ["O", 0.3449, 0.1888, 0.6391], ["O", 0.6692, 0.9827, 0.6893], ["O", 0.1044, 0.4385, 0.7707], ["Hf", 0.3498, 0.5003, 0.9355], ["O", 0.9251, 0.5349, 0.8625], ["Si", 0.8646, 0.8002, 0.8478], ["O", 0.5217, 0.1608, 0.9175], ["O", 0.9653, 0.5584, 0.7421], ["O", 0.6621, 0.8142, 0.6383], ["O", 0.7086, 0.4502, 0.906], ["Hf", 0.9693, 0.221, 0.7737], ["O", 0.1753, 0.5153, 0.9177], ["O", 0.4771, 0.4838, 0.6386], ["O", 0.2142, 0.0281, 0.689], ["O", 0.2387, 0.2728, 0.9228], ["O", 0.8404, 0.9368, 0.9054], ["O", 0.7489, 0.8334, 0.831], ["O", 0.8794, 0.9199, 0.7007], ["O", 0.8657, 0.2659, 0.6924], ["O", 0.8038, 0.6887, 0.876], ["Si", 0.855, 0.5782, 0.8907], ["Hf", 0.6203, 0.1982, 0.7611], ["O", 0.4829, 0.4955, 0.9657], ["O", 0.6711, 0.3397, 0.9614], ["O", 0.5612, 0.8942, 0.8089], ["Si", 0.469, 0.9936, 0.9291], ["O", 0.8378, 0.6642, 0.6387], ["Hf", 0.3123, 0.9021, 0.8108], ["O", 0.2598, 0.3189, 0.6875], ["O", 0.0349, 0.5618, 0.8084], ["O", 0.497, 0.3541, 0.6812], ["O", 0.8582, 0.1809, 0.9644], ["O", 0.98, 0.5207, 0.6399], ["Hf", 0.0808, 0.1018, 0.8869], ["Si", 0.1761, 0.543, 0.7977], ["O", 0.6874, 0.8305, 0.7474], ["Si", 0.4528, 0.2139, 0.8123], ["Hf", 0.5888, 0.4885, 0.7283], ["O", 0.6162, 0.2831, 0.8], ["Hf", 0.3608, 0.0018, 0.667], ["O", 0.1392, 0.8524, 0.786], ["O", 0.3185, 0.8702, 0.9161], ["O", 0.9504, 0.0442, 0.7552], ["O", 0.9873, 0.6594, 0.9126], ["O", 0.6866, 0.6491, 0.7015], ["O", 0.4856, 0.9925, 0.6356], ["Hf", 0.9229, 0.6562, 0.7714], ["O", 0.2336, 0.4621, 0.8199], ["Si", 0.0187, 0.6472, 0.8371], ["O", 0.5866, 0.9516, 0.9177], ["O", 0.5306, 0.6301, 0.9143], ["O", 0.6581, 0.3446, 0.6353], ["O", 0.183, 0.7764, 0.8424], ["O", 0.1784, 0.8791, 0.639], ["O", 0.992, 0.997, 0.6384], ["O", 0.8133, 0.6868, 0.9612], ["O", 0.4841, 0.0023, 0.9645], ["Hf", 0.646, 0.7892, 0.6805], ["O", 0.1583, 0.8209, 0.9659], ["O", 0.1416, 0.1985, 0.7965], ["O", 0.6691, 0.842, 0.9645], ["O", 0.8002, 0.2768, 0.9164], ["O", 0.3557, 0.104, 0.7846], ["Si", 0.72, 0.9708, 0.8264], ["O", 0.1562, 0.5442, 0.6917], ["Si", 0.2476, 0.3106, 0.7226], ["Si", 0.6701, 0.308, 0.9266], ["O", 0.1644, 0.3563, 0.9665], ["O", 0.7107, 0.0398, 0.8566], ["O", 0.0061, 0.9501, 0.8549], ["O", 0.5962, 0.1717, 0.6785], ["O", 0.9852, 0.2137, 0.9007], ["Si", 0.3026, 0.6719, 0.6768], ["O", 0.238, 0.1656, 0.7371], ["O", 0.5015, 0.9771, 0.7568], ["O", 0.4415, 0.6707, 0.6909], ["O", 0.405, 0.3347, 0.8182], ["O", 0.7177, 0.5731, 0.7636], ["Si", 0.3486, 0.3375, 0.6569], ["O", 0.3896, 0.4485, 0.7378], ["O", 0.3118, 0.6605, 0.6407], ["O", 0.3276, 0.1611, 0.965], ["O", 0.3093, 0.7047, 0.7885], ["Hf", 0.5172, 0.8174, 0.7685], ["Si", 0.8551, 0.896, 0.7358], ["Hf", 0.0015, 0.4195, 0.718], ["O", 0.1548, 0.0155, 0.9153], ["Hf", 0.0299, 0.9059, 0.6725], ["O", 0.2051, 0.3296, 0.638], ["Si", 0.9037, 0.5876, 0.661], ["Hf", 0.1434, 0.0381, 0.769], ["O", 0.7831, 0.4617, 0.6826], ["Si", 0.2421, 0.3111, 0.8238], ["Hf", 0.1631, 0.6953, 0.9348]]}, "structure_after_r2scan": {"lattice_angstrom": [[9.228, 5.328, 0.0], [-9.228, 5.328, 0.0], [0.0, 0.0, 45.46]], "sites_fractional": [["Si", 0.998, 0.5017, 0.6033], ["Si", 0.17, 0.8408, 0.6031], ["Si", 0.9974, 0.9989, 0.6029], ["Si", 0.1669, 0.3312, 0.6023], ["Si", 0.3302, 0.665, 0.6048], ["Si", 0.3328, 0.1677, 0.6013], ["Si", 0.495, 0.4964, 0.6029], ["Si", 0.6653, 0.8287, 0.6033], ["Si", 0.4988, 0.9979, 0.6006], ["Si", 0.6633, 0.3323, 0.6006], ["Si", 0.8344, 0.6645, 0.6027], ["Si", 0.8267, 0.1622, 0.6042], ["C", 0.1664, 0.669, 0.5905], ["C", 0.3338, 0.0024, 0.588], ["C", 0.1644, 0.1643, 0.5884], ["C", 0.3314, 0.5011, 0.5891], ["C", 0.4984, 0.8289, 0.5895], ["C", 0.4978, 0.3334, 0.5879], ["C", 0.6656, 0.6621, 0.59], ["C", 0.8304, 0.9986, 0.5897], ["C", 0.6659, 0.1665, 0.5884], ["C", 0.8323, 0.4988, 0.5885], ["C", 0.9992, 0.8325, 0.5893], ["C", 0.9976, 0.3321, 0.5913], ["Si", 0.1668, 0.6672, 0.5481], ["Si", 0.333, 0.0006, 0.5469], ["Si", 0.1662, 0.1659, 0.5472], ["Si", 0.3333, 0.5008, 0.5476], ["Si", 0.4994, 0.8316, 0.5477], ["Si", 0.4993, 0.3334, 0.5469], ["Si", 0.6663, 0.6654, 0.5478], ["Si", 0.8326, 0.9999, 0.5479], ["Si", 0.6669, 0.1666, 0.5472], ["Si", 0.8334, 0.5002, 0.5472], ["Si", 1.0, 0.833, 0.5476], ["Si", 0.9993, 0.3329, 0.5482], ["C", 0.1667, 0.5, 0.5337], ["C", 0.3333, 0.8333, 0.5337], ["C", 0.1667, 1.0, 0.5337], ["C", 0.3333, 0.3333, 0.5337], ["C", 0.5, 0.6667, 0.5337], ["C", 0.5, 0.1667, 0.5337], ["C", 0.6667, 0.5, 0.5337], ["C", 0.8333, 0.8333, 0.5337], ["C", 0.6667, 1.0, 0.5337], ["C", 0.8333, 0.3333, 0.5337], ["C", 0.0, 0.6667, 0.5337], ["C", 0.0, 0.1667, 0.5337], ["Si", 0.1667, 0.5, 0.492], ["Si", 0.3333, 0.8333, 0.492], ["Si", 0.1667, 1.0, 0.492], ["Si", 0.3333, 0.3333, 0.492], ["Si", 0.5, 0.6667, 0.492], ["Si", 0.5, 0.1667, 0.492], ["Si", 0.6667, 0.5, 0.492], ["Si", 0.8333, 0.8333, 0.492], ["Si", 0.6667, 1.0, 0.492], ["Si", 0.8333, 0.3333, 0.492], ["Si", 0.0, 0.6667, 0.492], ["Si", 0.0, 0.1667, 0.492], ["C", 0.1667, 0.6667, 0.4782], ["C", 0.3333, 0.0, 0.4782], ["C", 0.1667, 0.1667, 0.4782], ["C", 0.3333, 0.5, 0.4782], ["C", 0.5, 0.8333, 0.4782], ["C", 0.5, 0.3333, 0.4782], ["C", 0.6667, 0.6667, 0.4782], ["C", 0.8333, 0.0, 0.4782], ["C", 0.6667, 0.1667, 0.4782], ["C", 0.8333, 0.5, 0.4782], ["C", 0.0, 0.8333, 0.4782], ["C", 0.0, 0.3333, 0.4782], ["Si", 0.1667, 0.6667, 0.4366], ["Si", 0.3333, 0.0, 0.4366], ["Si", 0.1667, 0.1667, 0.4366], ["Si", 0.3333, 0.5, 0.4366], ["Si", 0.5, 0.8333, 0.4366], ["Si", 0.5, 0.3333, 0.4366], ["Si", 0.6667, 0.6667, 0.4366], ["Si", 0.8333, 0.0, 0.4366], ["Si", 0.6667, 0.1667, 0.4366], ["Si", 0.8333, 0.5, 0.4366], ["Si", 0.0, 0.8333, 0.4366], ["Si", 0.0, 0.3333, 0.4366], ["C", 1.0, 0.5, 0.4229], ["C", 0.1667, 0.8333, 0.4229], ["C", 0.0, 0.0, 0.4229], ["C", 0.1667, 0.3333, 0.4229], ["C", 0.3333, 0.6667, 0.4229], ["C", 0.3333, 0.1667, 0.4229], ["C", 0.5, 0.5, 0.4229], ["C", 0.6667, 0.8333, 0.4229], ["C", 0.5, 1.0, 0.4229], ["C", 0.6667, 0.3333, 0.4229], ["C", 0.8333, 0.6667, 0.4229], ["C", 0.8333, 0.1667, 0.4229], ["Si", 1.0, 0.5, 0.3813], ["Si", 0.1667, 0.8333, 0.3813], ["Si", 0.0, 0.0, 0.3813], ["Si", 0.1667, 0.3333, 0.3813], ["Si", 0.3333, 0.6667, 0.3813], ["Si", 0.3333, 0.1667, 0.3813], ["Si", 0.5, 0.5, 0.3813], ["Si", 0.6667, 0.8333, 0.3813], ["Si", 0.5, 1.0, 0.3813], ["Si", 0.6667, 0.3333, 0.3813], ["Si", 0.8333, 0.6667, 0.3813], ["Si", 0.8333, 0.1667, 0.3813], ["C", 0.1667, 0.6667, 0.3674], ["C", 0.3333, 0.0, 0.3674], ["C", 0.1667, 0.1667, 0.3674], ["C", 0.3333, 0.5, 0.3674], ["C", 0.5, 0.8333, 0.3674], ["C", 0.5, 0.3333, 0.3674], ["C", 0.6667, 0.6667, 0.3674], ["C", 0.8333, 0.0, 0.3674], ["C", 0.6667, 0.1667, 0.3674], ["C", 0.8333, 0.5, 0.3674], ["C", 0.0, 0.8333, 0.3674], ["C", 0.0, 0.3333, 0.3674], ["H", 0.1667, 0.6667, 0.3439], ["H", 0.3333, 0.0, 0.3439], ["H", 0.1667, 0.1667, 0.3439], ["H", 0.3333, 0.5, 0.3439], ["H", 0.5, 0.8333, 0.3439], ["H", 0.5, 0.3333, 0.3439], ["H", 0.6667, 0.6667, 0.3439], ["H", 0.8333, 0.0, 0.3439], ["H", 0.6667, 0.1667, 0.3439], ["H", 0.8333, 0.5, 0.3439], ["H", 0.0, 0.8333, 0.3439], ["H", 0.0, 0.3333, 0.3439], ["Si", 0.0007, 0.4992, 0.9995], ["Si", 0.1649, 0.8303, 0.0008], ["Si", 0.0087, 0.0079, 0.9993], ["Si", 0.1676, 0.3374, 0.0026], ["Si", 0.3334, 0.665, 0.9995], ["Si", 0.3349, 0.1661, 0.0015], ["Si", 0.4991, 0.4995, 0.0011], ["Si", 0.6675, 0.8341, 0.0004], ["Si", 0.4976, 0.9982, 1.0], ["Si", 0.6687, 0.3325, 0.9979], ["Si", 0.8306, 0.6699, 0.9977], ["Si", 0.8371, 0.1666, 0.0001], ["C", 0.1669, 0.6645, 0.014], ["C", 0.3325, 0.9986, 0.0143], ["C", 0.1706, 0.1709, 0.0148], ["C", 0.3348, 0.5019, 0.015], ["C", 0.4998, 0.8331, 0.0133], ["C", 0.5035, 0.333, 0.0132], ["C", 0.6663, 0.6669, 0.014], ["C", 0.837, 0.0004, 0.0132], ["C", 0.6674, 0.1661, 0.0125], ["C", 0.8335, 0.502, 0.0115], ["C", 0.9992, 0.8353, 0.0127], ["C", 0.9991, 0.3342, 0.0149], ["Si", 0.1667, 0.6657, 0.0553], ["Si", 0.3331, 0.9994, 0.0555], ["Si", 0.1671, 0.1671, 0.0558], ["Si", 0.3336, 0.5008, 0.0558], ["Si", 0.4995, 0.8328, 0.0551], ["Si", 0.5011, 0.3332, 0.0551], ["Si", 0.6669, 0.6668, 0.0552], ["Si", 0.8343, 0.9999, 0.055], ["Si", 0.6668, 0.1667, 0.0547], ["Si", 0.8332, 0.5005, 0.0543], ["Si", 0.9991, 0.8335, 0.0547], ["Si", 0.9996, 0.3337, 0.0557], ["C", 0.1667, 0.5, 0.0691], ["C", 0.3333, 0.8333, 0.0691], ["C", 0.1667, 1.0, 0.0691], ["C", 0.3333, 0.3333, 0.0691], ["C", 0.5, 0.6667, 0.0691], ["C", 0.5, 0.1667, 0.0691], ["C", 0.6667, 0.5, 0.0691], ["C", 0.8333, 0.8333, 0.0691], ["C", 0.6667, 1.0, 0.0691], ["C", 0.8333, 0.3333, 0.0691], ["C", 0.0, 0.6667, 0.0691], ["C", 0.0, 0.1667, 0.0691], ["Si", 0.1667, 0.5, 0.1108], ["Si", 0.3333, 0.8333, 0.1108], ["Si", 0.1667, 1.0, 0.1108], ["Si", 0.3333, 0.3333, 0.1108], ["Si", 0.5, 0.6667, 0.1108], ["Si", 0.5, 0.1667, 0.1108], ["Si", 0.6667, 0.5, 0.1108], ["Si", 0.8333, 0.8333, 0.1108], ["Si", 0.6667, 1.0, 0.1108], ["Si", 0.8333, 0.3333, 0.1108], ["Si", 0.0, 0.6667, 0.1108], ["Si", 0.0, 0.1667, 0.1108], ["C", 0.1667, 0.6667, 0.1246], ["C", 0.3333, 0.0, 0.1246], ["C", 0.1667, 0.1667, 0.1246], ["C", 0.3333, 0.5, 0.1246], ["C", 0.5, 0.8333, 0.1246], ["C", 0.5, 0.3333, 0.1246], ["C", 0.6667, 0.6667, 0.1246], ["C", 0.8333, 0.0, 0.1246], ["C", 0.6667, 0.1667, 0.1246], ["C", 0.8333, 0.5, 0.1246], ["C", 0.0, 0.8333, 0.1246], ["C", 0.0, 0.3333, 0.1246], ["Si", 0.1667, 0.6667, 0.1662], ["Si", 0.3333, 0.0, 0.1662], ["Si", 0.1667, 0.1667, 0.1662], ["Si", 0.3333, 0.5, 0.1662], ["Si", 0.5, 0.8333, 0.1662], ["Si", 0.5, 0.3333, 0.1662], ["Si", 0.6667, 0.6667, 0.1662], ["Si", 0.8333, 0.0, 0.1662], ["Si", 0.6667, 0.1667, 0.1662], ["Si", 0.8333, 0.5, 0.1662], ["Si", 0.0, 0.8333, 0.1662], ["Si", 0.0, 0.3333, 0.1662], ["C", 1.0, 0.5, 0.1799], ["C", 0.1667, 0.8333, 0.1799], ["C", 0.0, 0.0, 0.1799], ["C", 0.1667, 0.3333, 0.1799], ["C", 0.3333, 0.6667, 0.1799], ["C", 0.3333, 0.1667, 0.1799], ["C", 0.5, 0.5, 0.1799], ["C", 0.6667, 0.8333, 0.1799], ["C", 0.5, 1.0, 0.1799], ["C", 0.6667, 0.3333, 0.1799], ["C", 0.8333, 0.6667, 0.1799], ["C", 0.8333, 0.1667, 0.1799], ["Si", 1.0, 0.5, 0.2215], ["Si", 0.1667, 0.8333, 0.2215], ["Si", 0.0, 0.0, 0.2215], ["Si", 0.1667, 0.3333, 0.2215], ["Si", 0.3333, 0.6667, 0.2215], ["Si", 0.3333, 0.1667, 0.2215], ["Si", 0.5, 0.5, 0.2215], ["Si", 0.6667, 0.8333, 0.2215], ["Si", 0.5, 1.0, 0.2215], ["Si", 0.6667, 0.3333, 0.2215], ["Si", 0.8333, 0.6667, 0.2215], ["Si", 0.8333, 0.1667, 0.2215], ["C", 0.1667, 0.6667, 0.2354], ["C", 0.3333, 0.0, 0.2354], ["C", 0.1667, 0.1667, 0.2354], ["C", 0.3333, 0.5, 0.2354], ["C", 0.5, 0.8333, 0.2354], ["C", 0.5, 0.3333, 0.2354], ["C", 0.6667, 0.6667, 0.2354], ["C", 0.8333, 0.0, 0.2354], ["C", 0.6667, 0.1667, 0.2354], ["C", 0.8333, 0.5, 0.2354], ["C", 0.0, 0.8333, 0.2354], ["C", 0.0, 0.3333, 0.2354], ["H", 0.1667, 0.6667, 0.259], ["H", 0.3333, 0.0, 0.259], ["H", 0.1667, 0.1667, 0.259], ["H", 0.3333, 0.5, 0.259], ["H", 0.5, 0.8333, 0.259], ["H", 0.5, 0.3333, 0.259], ["H", 0.6667, 0.6667, 0.259], ["H", 0.8333, 0.0, 0.259], ["H", 0.6667, 0.1667, 0.259], ["H", 0.8333, 0.5, 0.259], ["H", 0.0, 0.8333, 0.259], ["H", 0.0, 0.3333, 0.259], ["O", 0.8052, 0.1493, 0.64], ["O", 0.8744, 0.0867, 0.8065], ["O", 0.6204, 0.2881, 0.7354], ["O", 0.3354, 0.8245, 0.6867], ["O", 0.0076, 0.4929, 0.9628], ["O", 0.9274, 0.6727, 0.8225], ["Si", 0.6465, 0.3281, 0.6712], ["Hf", 0.7163, 0.7459, 0.9333], ["O", 0.0182, 0.707, 0.6834], ["Si", 0.7561, 0.1317, 0.6742], ["O", 0.1155, 0.2808, 0.7299], ["O", 0.0443, 0.0409, 0.9633], ["Hf", 0.0061, 0.3226, 0.9371], ["O", 0.8501, 0.2268, 0.7537], ["O", 0.3243, 0.6518, 0.963], ["O", 0.9816, 0.8138, 0.7462], ["O", 0.4327, 0.0461, 0.8359], ["Hf", 0.7695, 0.0563, 0.8965], ["O", 0.1998, 0.2117, 0.8552], ["Si", 0.1966, 0.1211, 0.9436], ["O", 0.3395, 0.1855, 0.6388], ["O", 0.6911, 0.9771, 0.6893], ["O", 0.1365, 0.4217, 0.7718], ["Hf", 0.3501, 0.4945, 0.9356], ["O", 0.93, 0.5061, 0.8642], ["Si", 0.8772, 0.7697, 0.8455], ["O", 0.5214, 0.1482, 0.9176], ["O", 0.9807, 0.532, 0.7448], ["O", 0.6654, 0.8092, 0.6387], ["O", 0.7098, 0.4333, 0.906], ["Hf", 0.0008, 0.2033, 0.7739], ["O", 0.1738, 0.5055, 0.9176], ["O", 0.4704, 0.4716, 0.6392], ["O", 0.2203, 0.0198, 0.6888], ["O", 0.2389, 0.2671, 0.9233], ["O", 0.842, 0.9173, 0.9051], ["O", 0.7727, 0.8095, 0.8263], ["O", 0.8963, 0.9097, 0.7002], ["O", 0.8875, 0.2578, 0.6922], ["O", 0.8012, 0.6571, 0.8725], ["Si", 0.8562, 0.558, 0.8905], ["Hf", 0.645, 0.168, 0.7612], ["O", 0.4875, 0.4977, 0.9656], ["O", 0.6731, 0.3293, 0.9613], ["O", 0.5993, 0.8865, 0.804], ["Si", 0.4716, 0.9819, 0.9292], ["O", 0.8502, 0.6618, 0.6397], ["Hf", 0.3188, 0.8672, 0.8121], ["O", 0.277, 0.3109, 0.6866], ["O", 0.0611, 0.5217, 0.8133], ["O", 0.5247, 0.3464, 0.6868], ["O", 0.8602, 0.1764, 0.9647], ["O", 0.9884, 0.5135, 0.6394], ["Hf", 0.0769, 0.0733, 0.8869], ["Si", 0.2044, 0.517, 0.8003], ["O", 0.7135, 0.8212, 0.7473], ["Si", 0.4777, 0.1794, 0.8131], ["Hf", 0.6096, 0.4703, 0.7266], ["O", 0.6407, 0.2462, 0.8008], ["Hf", 0.373, 0.0001, 0.6681], ["O", 0.1524, 0.8288, 0.7864], ["O", 0.3218, 0.8568, 0.9162], ["O", 0.981, 0.0274, 0.7545], ["O", 0.9866, 0.6508, 0.9121], ["O", 0.7031, 0.6416, 0.702], ["O", 0.4894, 0.9929, 0.6356], ["Hf", 0.9365, 0.6402, 0.7715], ["O", 0.2687, 0.4345, 0.82], ["Si", 0.0304, 0.6117, 0.8387], ["O", 0.5919, 0.9443, 0.9171], ["O", 0.5298, 0.6219, 0.9138], ["O", 0.6588, 0.3402, 0.6362], ["O", 0.1903, 0.7497, 0.844], ["O", 0.1869, 0.8757, 0.639], ["O", 0.9963, 0.9936, 0.6385], ["O", 0.8136, 0.6782, 0.9618], ["O", 0.4852, 0.9927, 0.9644], ["Hf", 0.663, 0.7825, 0.6808], ["O", 0.1576, 0.8137, 0.9656], ["O", 0.1723, 0.1729, 0.7959], ["O", 0.6691, 0.8355, 0.9645], ["O", 0.8002, 0.2586, 0.9157], ["O", 0.3776, 0.0744, 0.785], ["Si", 0.7484, 0.9507, 0.824], ["O", 0.1749, 0.5396, 0.6931], ["Si", 0.273, 0.2989, 0.7219], ["Si", 0.6723, 0.2921, 0.9268], ["O", 0.1664, 0.3505, 0.9666], ["O", 0.7247, 0.0056, 0.8549], ["O", 0.0151, 0.9165, 0.8555], ["O", 0.6158, 0.1639, 0.6789], ["O", 0.9873, 0.194, 0.9], ["Si", 0.3169, 0.6693, 0.6772], ["O", 0.2724, 0.1585, 0.7366], ["O", 0.5175, 0.9493, 0.7527], ["O", 0.4581, 0.672, 0.6914], ["O", 0.4286, 0.2974, 0.8206], ["O", 0.7349, 0.5614, 0.7633], ["Si", 0.3286, 0.3268, 0.6532], ["O", 0.4135, 0.4394, 0.7366], ["O", 0.3196, 0.6572, 0.6411], ["O", 0.3295, 0.1588, 0.9654], ["O", 0.3322, 0.6847, 0.7922], ["Hf", 0.5336, 0.7925, 0.766], ["Si", 0.8785, 0.88, 0.7352], ["Hf", 0.0226, 0.4036, 0.7191], ["O", 0.162, 0.0089, 0.9165], ["Hf", 0.0408, 0.8963, 0.6706], ["O", 0.1889, 0.3249, 0.6376], ["Si", 0.9179, 0.5819, 0.6612], ["Hf", 0.1734, 0.0196, 0.7672], ["O", 0.8037, 0.4533, 0.683], ["Si", 0.2674, 0.2793, 0.8244], ["Hf", 0.162, 0.6851, 0.9353]]}, "definitions": "The barrier for holes is the channel's valence edge less the insulator's, and that for electrons is the insulator's conduction edge less the channel's. By our own rule, the glass's valence edge passes over one filled level for every 20 anions, which in oxides usually puts it 0.2 to 0.7 eV under the highest, and with nitrogen can put it further. Its conduction edge passes over up to as many empty levels that are spread over fewer than ten atoms.", "run_times": ["r²SCAN and HSE06 on the channel's crystal (8 atoms): 8 s on 16 vCPUs (Intel Xeon).", "melt, quench and vibrations of the glass with PET-MAD, 6 runs (108 atoms): 848 to 2,033 s each on 4 vCPUs (AMD EPYC, Intel Xeon).", "r²SCAN relaxation of the glass in the DFT code, 6 runs (108 atoms): 125 to 521 s each on 16 vCPUs (AMD EPYC, Intel Xeon).", "levels of the glass in the DFT code, once with HSE06 and twice with dielectric-dependent PBE0, 6 runs (108 atoms): 339 to 556 s each on 16 vCPUs (AMD EPYC).", "melt and quench of the insulator on the channel with PET-MAD, 10 runs (282 atoms): 661 to 1,639 s each on 16 vCPUs (AMD EPYC, Intel Xeon).", "r²SCAN relaxation of the stack in the DFT code, 10 runs (378 atoms): 172 to 456 s each on 16 vCPUs (AMD EPYC, Intel Xeon)."]}